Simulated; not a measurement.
{"series": "Capture at the (+2/+1) level of interstitials in silicon", "what_changes": "the atom that is put in", "about": "These values are gathered from the members' own records, and the series may have further members that aren't given here. A pair of members is compared in the methods that have both. The methods disagree on it if two put it in opposite orders, each by more than any stated margin, and it's otherwise too close to tell if one is within that margin. Signs are counted likewise. A percentage is null where the mean size is within the margin. Agreement between methods doesn't show that they're right.", "quantities": [{"quantity": "the level above the valence band, in eV", "methods_and_checks": ["DFT, in supercells of 120 to 224 sites, with the screened hybrid HSE06, r²SCAN with 1/ε∞ of exact exchange (DD-r²SCAN), the middle-range hybrid HISS and plain r²SCAN. Each has its own band edges and its own curves, along the line between the two charges' minima. A small v is a vacancy. HSE06's levels passed their lab check, missing 55 measured ones, mostly in Si, Ge and GaN, by 0.13 eV on average (10% of the gap), while HISS's and r²SCAN's failed it. HSE06's differences within a host missed by 0.14 eV, nearly their own mean size, its only three in oxides were about 0.4 eV too shallow, and no gate oxide or silicon nitride was checked."], "members": [{"member": "Be_i", "note": "Its own record has further notes.", "HSE06": 0.4, "HISS": 0.55}, {"member": "Mg_i", "note": "Its own record has further notes.", "HSE06": 0.89, "DD-r²SCAN": 0.85, "HISS": 1.16, "r²SCAN": 0.56}, {"member": "Al_i", "note": "It's outside the gap in r²SCAN.", "HSE06": 0.2, "DD-r²SCAN": 0.2, "HISS": 0.41, "r²SCAN": -0.03}, {"member": "Si_i", "note": "+1 is never the stable charge.", "DD-r²SCAN": 0.61, "r²SCAN": 0.41}, {"member": "Ca_i", "HSE06": 0.89, "HISS": 1.16, "r²SCAN": 0.55}, {"member": "Sc_i", "note": "Its own record has further notes.", "HSE06": 0.55, "DD-r²SCAN": 0.49, "HISS": 0.78}, {"member": "Ti_i", "note": "Its own record has further notes. It's outside the gap in r²SCAN.", "DD-r²SCAN": 0.06}, {"member": "V_i", "note": "Its own record has further notes.", "HSE06": 0.43, "DD-r²SCAN": 0.4, "HISS": 0.63, "r²SCAN": 0.2}, {"member": "Mn_i", "note": "Its own record has further notes.", "HSE06": 0.39, "DD-r²SCAN": 0.3, "HISS": 0.61, "r²SCAN": 0.03}, {"member": "Zn_i", "HISS": 0.53, "r²SCAN": 0.01}, {"member": "Ge_i", "note": "+1 is never the stable charge.", "HSE06": 0.81, "DD-r²SCAN": 0.75, "HISS": 1.0, "r²SCAN": 0.53}, {"member": "Y_i", "note": "Its own record has further notes.", "HSE06": 0.61, "DD-r²SCAN": 0.56, "HISS": 0.85}, {"member": "Zr_i", "note": "Its own record has further notes.", "DD-r²SCAN": 0.22, "HISS": 0.45, "r²SCAN": 0.03}, {"member": "Nb_i", "note": "It's outside the gap in r²SCAN.", "HSE06": 0.22, "DD-r²SCAN": 0.21, "HISS": 0.44, "r²SCAN": 0.0}, {"member": "Cd_i", "note": "+1 is never the stable charge.", "HSE06": 0.59, "DD-r²SCAN": 0.54, "HISS": 0.83, "r²SCAN": 0.28}, {"member": "Hf_i", "note": "Its own record has further notes.", "HSE06": 0.34, "HISS": 0.54, "r²SCAN": 0.09}, {"member": "Ta_i", "note": "Its own record has further notes.", "HISS": 0.49, "r²SCAN": 0.03}]}, {"quantity": "the mean of the two charges' relaxation energies, in eV", "methods_and_checks": ["DFT, in supercells of 120 to 224 sites, with the screened hybrid HSE06, r²SCAN with 1/ε∞ of exact exchange (DD-r²SCAN), the middle-range hybrid HISS and plain r²SCAN. Each has its own band edges and its own curves, along the line between the two charges' minima. A small v is a vacancy. These missed their lab check: 20 in HSE06, mostly in GaN, were too large by 0.17 eV on average (53% of their mean), as an offset and not a factor, though changes within a host were good to 28%."], "members": [{"member": "Be_i", "note": "Its own record has further notes.", "HSE06": 0.08, "DD-r²SCAN": 0.07, "HISS": 0.08, "r²SCAN": 0.06}, {"member": "Mg_i", "note": "Its own record has further notes.", "HSE06": 0.01, "DD-r²SCAN": 0.01, "HISS": 0.01, "r²SCAN": 0.0}, {"member": "Al_i", "HSE06": 0.01, "DD-r²SCAN": 0.01, "HISS": 0.01, "r²SCAN": 0.01}, {"member": "Si_i", "note": "+1 is never the stable charge. HSE06's, DD-r²SCAN's, HISS's and r²SCAN's rest on an extended curve.", "HISS": 0.36}, {"member": "Ca_i", "note": "r²SCAN's rests on an extended curve.", "HSE06": 0.02, "DD-r²SCAN": 0.02, "HISS": 0.02, "r²SCAN": 0.02}, {"member": "Sc_i", "note": "Its own record has further notes.", "HSE06": 0.06, "DD-r²SCAN": 0.06, "HISS": 0.07, "r²SCAN": 0.05}, {"member": "Ti_i", "note": "Its own record has further notes.", "HSE06": 0.06, "DD-r²SCAN": 0.06, "HISS": 0.06, "r²SCAN": 0.05}, {"member": "V_i", "note": "Its own record has further notes.", "HSE06": 0.02, "DD-r²SCAN": 0.02, "HISS": 0.02, "r²SCAN": 0.02}, {"member": "Mn_i", "note": "Its own record has further notes.", "HSE06": 0.08, "DD-r²SCAN": 0.08, "HISS": 0.09, "r²SCAN": 0.06}, {"member": "Zn_i", "HSE06": 0.01, "DD-r²SCAN": 0.01, "HISS": 0.01, "r²SCAN": 0.01}, {"member": "Ge_i", "note": "+1 is never the stable charge. HSE06's, DD-r²SCAN's and r²SCAN's rest on an extended curve.", "HSE06": 0.17, "DD-r²SCAN": 0.21}, {"member": "Y_i", "note": "Its own record has further notes.", "HSE06": 0.06, "DD-r²SCAN": 0.07, "HISS": 0.07, "r²SCAN": 0.05}, {"member": "Zr_i", "note": "Its own record has further notes.", "HSE06": 0.07, "DD-r²SCAN": 0.08, "HISS": 0.08, "r²SCAN": 0.07}, {"member": "Nb_i", "HSE06": 0.08, "DD-r²SCAN": 0.07, "HISS": 0.09, "r²SCAN": 0.06}, {"member": "Cd_i", "note": "+1 is never the stable charge.", "HSE06": 0.01, "DD-r²SCAN": 0.01, "HISS": 0.01, "r²SCAN": 0.01}, {"member": "Hf_i", "note": "Its own record has further notes.", "HSE06": 0.08, "DD-r²SCAN": 0.08, "HISS": 0.08, "r²SCAN": 0.07}, {"member": "Ta_i", "note": "Its own record has further notes.", "HSE06": 0.08, "DD-r²SCAN": 0.08, "HISS": 0.09, "r²SCAN": 0.07}]}, {"quantity": "the classical barrier to capturing an electron, in eV, where the level is in the gap and the curves give one under 2.5", "methods_and_checks": ["DFT, in supercells of 120 to 224 sites, with the screened hybrid HSE06, r²SCAN with 1/ε∞ of exact exchange (DD-r²SCAN), the middle-range hybrid HISS and plain r²SCAN. Each has its own band edges and its own curves, along the line between the two charges' minima. A small v is a vacancy. These missed their lab check: half of 16 in HSE06 were 0.12 to 2.3 eV where the measured activation energy is under 0.09, so a high one doesn't show that the real capture is slow."], "members": [{"member": "Be_i", "note": "Its own record has further notes. HSE06's is not found, as the level stops moving."}, {"member": "Mg_i", "note": "Its own record has further notes. HSE06's is over 2.5."}, {"member": "Al_i", "note": "HSE06's is over 2.5."}, {"member": "Si_i", "note": "+1 is never the stable charge. HSE06's, HISS's and r²SCAN's rest on an extended curve.", "r²SCAN": 0.03}, {"member": "Ca_i", "note": "HSE06's, DD-r²SCAN's and HISS's rest on an extended curve."}, {"member": "Sc_i", "note": "Its own record has further notes. HSE06's, DD-r²SCAN's, HISS's and r²SCAN's rest on an extended curve."}, {"member": "Ti_i", "note": "Its own record has further notes. HSE06's is over 2.5."}, {"member": "V_i", "note": "Its own record has further notes. HSE06's is over 2.5."}, {"member": "Mn_i", "note": "Its own record has further notes. HSE06's, DD-r²SCAN's, HISS's and r²SCAN's rest on an extended curve."}, {"member": "Zn_i", "note": "HSE06's is over 2.5."}, {"member": "Ge_i", "note": "+1 is never the stable charge. HSE06's, HISS's and r²SCAN's rest on an extended curve.", "r²SCAN": 0.07}, {"member": "Y_i", "note": "Its own record has further notes. HSE06's, DD-r²SCAN's, HISS's and r²SCAN's rest on an extended curve."}, {"member": "Zr_i", "note": "Its own record has further notes. HSE06's is over 2.5."}, {"member": "Nb_i", "note": "HSE06's, DD-r²SCAN's and HISS's rest on an extended curve."}, {"member": "Cd_i", "note": "+1 is never the stable charge. HSE06's is over 2.5."}, {"member": "Hf_i", "note": "Its own record has further notes. HSE06's is over 2.5."}, {"member": "Ta_i", "note": "Its own record has further notes. HSE06's, DD-r²SCAN's, HISS's and r²SCAN's rest on an extended curve."}]}, {"quantity": "the classical barrier to capturing a hole, in eV, where the level is in the gap and the curves give one under 2.5", "methods_and_checks": ["DFT, in supercells of 120 to 224 sites, with the screened hybrid HSE06, r²SCAN with 1/ε∞ of exact exchange (DD-r²SCAN), the middle-range hybrid HISS and plain r²SCAN. Each has its own band edges and its own curves, along the line between the two charges' minima. A small v is a vacancy. These missed their lab check: half of 16 in HSE06 were 0.12 to 2.3 eV where the measured activation energy is under 0.09, so a high one doesn't show that the real capture is slow."], "members": [{"member": "Be_i", "note": "Its own record has further notes. HSE06's is not found, as the level stops moving."}, {"member": "Mg_i", "note": "Its own record has further notes. HSE06's is over 2.5."}, {"member": "Al_i"}, {"member": "Si_i", "note": "+1 is never the stable charge.", "HSE06": 0.09, "DD-r²SCAN": 0.03, "r²SCAN": 0.0}, {"member": "Ca_i", "note": "HSE06's is over 2.5. r²SCAN's rests on an extended curve."}, {"member": "Sc_i", "note": "Its own record has further notes. HSE06's, DD-r²SCAN's, HISS's and r²SCAN's rest on an extended curve."}, {"member": "Ti_i", "note": "Its own record has further notes. HSE06's, DD-r²SCAN's and HISS's rest on an extended curve.", "HSE06": 0.02, "DD-r²SCAN": 0.0}, {"member": "V_i", "note": "Its own record has further notes."}, {"member": "Mn_i", "note": "Its own record has further notes.", "r²SCAN": 0.01}, {"member": "Zn_i", "r²SCAN": 0.0}, {"member": "Ge_i", "note": "+1 is never the stable charge.", "r²SCAN": 0.08}, {"member": "Y_i", "note": "Its own record has further notes. HSE06's, DD-r²SCAN's and r²SCAN's rest on an extended curve."}, {"member": "Zr_i", "note": "Its own record has further notes. HSE06's, DD-r²SCAN's and HISS's rest on an extended curve.", "DD-r²SCAN": 0.07, "r²SCAN": 0.01}, {"member": "Nb_i", "HSE06": 0.06, "DD-r²SCAN": 0.06}, {"member": "Cd_i", "note": "+1 is never the stable charge. HSE06's is over 2.5."}, {"member": "Hf_i", "note": "Its own record has further notes. HSE06's, DD-r²SCAN's, HISS's and r²SCAN's rest on an extended curve.", "r²SCAN": 0.0}, {"member": "Ta_i", "note": "Its own record has further notes.", "DD-r²SCAN": 0.09, "r²SCAN": 0.0}]}]}